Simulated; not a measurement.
{"formula": "PbYb2Se4", "space_group": "Pnma", "property": "magnetic ground state among collinear orders", "method": {"name": "r²SCAN+rVV10", "program": "dft", "known_error": "On compounds of Ce, Yb and the actinides in our tests, it told rightly whether a magnet has a net moment or is an antiferromagnet in 29 of 41, and gave moments to 30 of 43 that have no magnetic order. Its competing phases and elements may have used any of our builds. Put on one zero, their energies agreed within 0.13 meV per atom in nine of ten, but about one magnetic run in fifty ended in another state."}, "notes": ["The moments are spins alone, and a site's is that within a sphere whose radius is about 0.4 of its atom's shortest bond.", "A label such as Yb1 counts that element's sites, in the structure's order.", "The values with spin–orbit coupling rest on a further run, with no atom moved and the spins started along c. All the others leave it out.", "r²SCAN binds trivalent Yb too weakly, by about 0.6 eV for each Yb atom beyond its usual error, and divalent YbCl₂ by 0.4, in our tests against measurement. It also puts Yb's filled 4f levels too high, which narrows the gap of a compound of divalent Yb or closes it.", "r²SCAN+rVV10 can give a metal moments that are too large, or that the real one lacks, and can choose the wrong order."], "caution": "Some of these results are doubtful; see the notes after them.", "values": {"magnetic_order": "antiferromagnetic", "kind_of_order_is_decided_in_this_method": true, "net_moment_μB_per_formula_unit": 0.0, "site_moments_μB": {"Yb1": [0.66, -0.66], "Yb2": [0.65, -0.65], "Se1": [0.03, -0.03]}, "with_spin_orbit": {"sizes_of_spin_moments_μB": {"Yb": 0.57}}, "without_it_on_the_same_k_points": {"sizes_of_spin_moments_μB": {"Yb": 0.66}}, "list_of_orders": [{"order": "the ground state's order (spins opposed in all of the Yb1–Yb1 pairs at 4.10 Å, all of the Yb2–Yb2 pairs at 4.10 Å, half at 4.12 Å, half of the Yb1–Yb2 pairs at 5.13 Å, all at 6.66 Å and all at 7.31 Å)", "energy_meV_per_magnetic_atom": -12.5}, {"order": "spins opposed in all of the Yb1–Yb1 pairs at 4.10 Å, all of the Yb2–Yb2 pairs at 4.10 Å, half at 4.12 Å, half of the Yb1–Yb2 pairs at 5.13 Å, all at 6.66 Å and none at 7.31 Å", "energy_meV_per_magnetic_atom": -12.1}, {"order": "spins opposed in all of the Yb1–Yb1 pairs at 4.10 Å, all of the Yb2–Yb2 pairs at 4.10 Å, half at 4.12 Å, half of the Yb1–Yb2 pairs at 5.13 Å, none at 6.66 Å and all at 7.31 Å", "energy_meV_per_magnetic_atom": -11.8}, {"order": "parallel spins", "energy_meV_per_magnetic_atom": 0}]}, "structure": {"cell": {"a": 12.278, "b": 4.078, "c": 14.964}, "sites": [["Pb", "4c", 0.2239, 0.25, 0.1663], ["Yb", "4c", 0.0638, 0.25, 0.3902], ["Yb", "4c", 0.0822, 0.25, 0.9014], ["Se", "4c", 0.0878, 0.25, 0.5765], ["Se", "4c", 0.3685, 0.25, 0.5271], ["Se", "4c", 0.2909, 0.25, 0.8249], ["Se", "4c", 0.4847, 0.25, 0.2868]], "relaxed_in": "r²SCAN+rVV10", "starting_structure": "a calculated one from the Materials Project"}, "ground_state": {"method": "r²SCAN+rVV10", "program": "dft", "energy_above_hull_meV_per_atom": 70}, "notes_on_the_results": {"notes": ["By their coarse meshes of k-points, the list's energies can be several meV off.", "The crystal's relaxation moved far from the starting structure.", "Learned potentials relaxed some other structures of this formula and put them higher, and DFT didn't calculate them, so one may still be lower.", "Spins are opposed in all of the Yb1–Yb1 pairs at 4.08 Å and in all of the Yb2–Yb2 pairs at 4.08 Å.", "This is the lowest state found from 46 collinear starts. The list's distances and energies, per Yb, are from rougher runs with fewer k-points, on the structure relaxed from parallel spins. With the two compared states relaxed and with the full k-points, this state lies 14.4 meV per Yb below parallel spins. The list leaves out further states, from −11.7 up.", "In its magnetic order, a distortion strains the crystal by up to 0.7% and shifts atoms by up to 0.04 Å, which is averaged out in the structure that is given.", "With an open 4f shell on Yb, the crystal may really have a gap: in our tests r²SCAN left none in NaYbS₂, to which HSE06 gave 2.2 eV.", "Spin–orbit coupling takes the ground state's density of states at the Fermi level from 0.70 to 0.84 per eV per atom."]}}